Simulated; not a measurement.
{"formula": "CoMo2Sb2O10", "space_group": "C2/c", "property": "electric field gradients and quadrupole couplings", "method": {"name": "r²SCAN+U (U = 2.3 eV on Co and 2.7 eV on Mo)", "program": "dft", "known_error": "In our tests on 74 crystals, none a known magnet or with a U, 83 quadrupole couplings lay typically 10% from the measured ones, but small ones can be far off, and in four salts with nearly degenerate d orbitals Fe's Mössbauer splittings were mostly 1.6 to 3 times too large."}, "notes": ["The gradients are for atoms at rest. Vzz is the tensor's principal value of largest size. A coupling is the size of eQVzz/h, for the isotope's tabulated quadrupole moment Q (Stone, IAEA, INDC(NDS)-0833, 2021). A site's number counts its element's sites in the structure's order.", "Spin–orbit coupling is left out, which can move the gradients at and beside Sb. In our tests it moved some heavy elements' by next to nothing, and Bi's in Bi₂Se₃ by over half.", "The gradients are those of the magnetic state, whose order, uneven filling of the orbitals or slight distortion can give a site a gradient or an asymmetry that the structure's symmetry forbids. Where it makes a site's atoms differ, the largest is given. An NQR line leaves out the hyperfine field of that order, which would split it.", "The remaining notes are on the crystal's structure and ground state.", "In our tests on oxides, the gap in r²SCAN with a U missed measured ones by 0.5 eV on average, and was about as often too wide as too narrow.", "r²SCAN+U can choose the wrong magnetic order, or give one to a crystal that really has none."], "caution": "Some of these results are doubtful; see the notes after them.", "values": {"sites": {"Co": {"Vzz_1e21_V_per_m2": 8.83, "asymmetry": 0.7, "isotope": "59Co", "quadrupole_coupling_size_MHz": 89.7, "highest_NQR_line_MHz": 18.2}, "Mo": {"Vzz_1e21_V_per_m2": 8.87, "asymmetry": 0.76, "isotope": "95Mo", "quadrupole_coupling_size_MHz": 4.72, "highest_NQR_line_MHz": 1.3}, "Sb": {"Vzz_1e21_V_per_m2": -39.2, "asymmetry": 0.17, "Vzz_axis": "at 48° to its shortest bond (to O)", "isotope": "121Sb", "quadrupole_coupling_size_MHz": 515, "highest_NQR_line_MHz": 154}, "O1": {"Vzz_1e21_V_per_m2": -3.59, "asymmetry": 0.15, "isotope": "17O", "quadrupole_coupling_size_MHz": 2.22, "highest_NQR_line_MHz": 0.663}, "O2": {"Vzz_1e21_V_per_m2": -4.1, "asymmetry": 0.97, "isotope": "17O", "quadrupole_coupling_size_MHz": 2.54, "highest_NQR_line_MHz": 0.674}, "O3": {"Vzz_1e21_V_per_m2": -7.11, "asymmetry": 0.92, "isotope": "17O", "quadrupole_coupling_size_MHz": 4.4, "highest_NQR_line_MHz": 1.18}, "O4": {"Vzz_1e21_V_per_m2": -2.42, "asymmetry": 0.68, "isotope": "17O", "quadrupole_coupling_size_MHz": 1.5, "highest_NQR_line_MHz": 0.417}, "O5": {"Vzz_1e21_V_per_m2": 8.86, "asymmetry": 0.73, "isotope": "17O", "quadrupole_coupling_size_MHz": 5.49, "highest_NQR_line_MHz": 1.52}}}, "structure": {"cell": {"a": 27.614, "b": 5.825, "c": 5.019, "beta": 94.74}, "sites": [["Co", "4e", 0, 0.1608, 0.25], ["Mo", "8f", 0.0825, 0.3097, 0.7723], ["Sb", "8f", 0.1915, 0.2943, 0.2047], ["O", "8f", 0.0399, 0.1285, 0.9224], ["O", "8f", 0.048, 0.3873, 0.4515], ["O", "8f", 0.1232, 0.4076, 0.0991], ["O", "8f", 0.1257, 0.1251, 0.6782], ["O", "8f", 0.2129, 0.4053, 0.8636]], "relaxed_in": "r²SCAN+U (U = 2.3 eV on Co and 2.7 eV on Mo)", "starting_structure": "a calculated one from the Open Quantum Materials Database"}, "ground_state": {"method": "r²SCAN+U", "program": "dft", "energy_above_hull_meV_per_atom": 80, "magnetic_order": "ferromagnetic", "kind_of_order_is_decided_in_this_method": false}, "notes_on_the_results": {"notes": ["By Löwdin's projections, Sb's p orbital along the axis of Vzz holds 0.84 electrons, and the two across it 0.50 each on average. These counts move charge from anions to cations, so they compare only between sites with like neighbours, and to about 0.03 electron. In our tests such counts followed large changes of a gradient, but not always those of about 10%.", "Where the asymmetry is near 1, Vzz's sign and axis say little.", "The remaining notes are on the crystal's structure and ground state.", "The magnetic order is undecided, since the lowest states are too close to rank with confidence.", "The gap depends on the order: in r²SCAN+U and on the same k-points, another state, with opposed spins and no net moment, has a gap that is 0.24 eV wider.", "The electrons with a U may settle in several states, and this is the lowest that a search found in this cell."]}, "run_times": {"this_property": ["r²SCAN+U single point with electric field gradients (30 atoms, 128 k-points, spin-polarised): 87 s on 16 vCPUs (AMD EPYC).", "r²SCAN+U single point (30 atoms, 128 k-points, spin-polarised): 95 s on 16 vCPUs (AMD EPYC).", "Together these used 49 vCPU-minutes."]}}